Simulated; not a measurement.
{"formula": "Zr4CuGa3", "space_group": "Pmm2", "property": "optical response and colour of a metal", "method": {"name": "r²SCAN", "program": "dft", "known_error": "In our tests on 21 metals, its reflectance near 633 nm missed the measured one by 4 percentage points in the median, but by 19 to 28 in copper, TiN and AuAl₂, and in an earlier test by 38 in VN."}, "notes": ["The spectrum is that of independent particles, without local fields or spin–orbit coupling. The free electrons' damping isn't calculated, but taken as 0.1 eV. The transitions between bands are smeared by 0.1 eV, and their lifetimes, which would smooth peaks and dips, are left out.", "A reflectance is a flat surface's at normal incidence, and the colour is that of its mirror reflection in daylight. They and ε are means over polarisations. The film is free-standing and has that mean ε, and the sunlight is AM1.5G. The sphere is far smaller than the wavelength, and a value for a range is a mean over photon energy. The dip is the lowest clear local minimum from 390 to 750 nm, and its place is only rough.", "The lowest plasmon is taken as the first energy at which ε₁ rises through zero with an ε₂ under 2, or under 5 if that zero is sharp. The strongest peak of energy loss can lie far higher. Over 8 eV ε₁ often grazes zero, so the plasmon can be many eV wide, and another zero could have counted. Its energy hasn't been tested against measurement."], "structure": {"cell": {"a": 3.841, "b": 3.844, "c": 10.247}, "sites": [["Zr", "1a", 0, 0, 0], ["Zr", "1b", 0, 0.5, 0.2941], ["Zr", "1c", 0.5, 0, 0.5043], ["Zr", "1d", 0.5, 0.5, 0.7923], ["Cu", "1a", 0, 0, 0.7254], ["Ga", "1b", 0, 0.5, 0.5714], ["Ga", "1c", 0.5, 0, 0.2274], ["Ga", "1d", 0.5, 0.5, 0.0686]], "relaxed_in": "r²SCAN", "starting_structure": "a calculated one from the Alexandria database"}, "values": {"unscreened_plasma_energy_of_free_electrons_eV": 3.54, "least_unscreened_plasma_energy_over_polarisations_eV": 2.66, "polarisation_of_plasmon_and_onset": "along b", "lowest_plasmon_eV": 15.63, "interband_onset_eV": null, "reflectance_percent": {"450 nm": 39, "550 nm": 38, "633 nm": 44, "650 nm": 46}, "permittivity_at_633_nm": {"ε1": -0.42, "ε2": 11}, "dip_in_reflectance": {"wavelength_nm": 520, "reflectance_percent": 37}, "interband_ε2": {"0.5 eV": 52, "0.75 eV": 38, "1 eV": 31, "1.25 eV": 20, "1.5 eV": 19, "2 eV": 10, "3 eV": 11, "5 eV": 7.8}, "plasmonic_quality_−ε1/ε2_at_633_nm": 0.04, "colour_CIELAB": {"L*": 69, "a*": 5, "b*": 0, "C*": 5}, "sunlight_absorbed_by_an_opaque_piece_percent": 48, "daylight_through_a_10_nm_film_percent": 40, "width_of_hyperbolic_range_eV": 0.0, "absorption_of_a_small_sphere_in_water_um2_per_um3": {"400 to 700 nm": 17, "700 to 1350 nm": 7.4}, "mean_interband_ε2_from_800_to_2500_nm": 30}, "ground_state": {"method": "r²SCAN", "program": "dft", "energy_above_hull_meV_per_atom": 48, "magnetic_order": "none"}, "notes_on_the_results": {"notes": ["The free electrons' plasma energy is 3.54 eV (3.2 along a, 4.5 along b and 2.7 along c). The plasmon is given for light polarised along b, where the crystal conducts best. That polarisation's ε₁ first rises through zero at 1.77 eV, but with an ε₂ of 11 that is too damped to count as a plasmon. The lowest zero that is sharp, or has little loss, is the plasmon at 15.63 eV.", "Up to 8 eV, the mean ε₂ of the transitions between bands has a local peak of 12 at 6.6 eV. For light polarised along b, the ε₂ of the transitions between bands is already over 1 at 0.3 eV, the lowest energy that is looked at, so no onset is given. A clear window, in which it stays under 1 just above the plasmon, is looked for only where the plasmon lies under 5 eV.", "At 633 nm, by axis, ε is −0.02 + 10i along a, 1.9 + 9.9i along b and −3.1 + 12i along c. Depending on the polarisation, it reflects 42% along a, 39% along b and 51% along c, a contrast of 12 points.", "The absorption of a small sphere of it in water has no strong, clear peak between 0.5 and 5 eV, but rises to 51 μm² per μm³ by 5 eV. The sphere's plasmon needs ε₁ near −3.5 and a small ε₂.", "From 4.25 eV to 5.06 eV, ε₁ is negative for one polarisation and positive for another, and that is the widest of several such stretches. But to count as hyperbolic it has to be larger in size than ε₂ in both, and no such range is 0.05 eV wide. Within that stretch it comes nearest at 4.92 eV, where ε is 0.88 + 7.4i along a, −0.63 + 9.4i along b and 1.3 + 7.7i along c."]}, "run_times": {"this_property": ["r²SCAN single point with independent-particle optics (8 atoms, 384 k-points, 192-point k-mesh for the optics, 121 bands, k·p interpolation between the k-points): 83 s on 4 vCPUs (AMD EPYC)."]}}